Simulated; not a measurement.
{"formula": "Li", "space_group": "Im-3m", "property": "the elastic constants, and the bulk, shear and Young's moduli", "method": {"name": "small strains, starting from the crystal as relaxed in r²SCAN+D4", "program": "our DFT code", "run_in": "r²SCAN+D4", "as_run": ["Our DFT code strained the relaxed crystal, in r²SCAN+D4."], "in_general": "The cell is strained slightly along each independent direction, its atoms are relaxed, and the elastic constants are read from the stresses, in the ground state's own method and magnetic order. The moduli are Hill's means for a dense polycrystal at 0 K. They say how a perfect crystal gives at first, and nothing of when it yields or breaks. Our DFT code, VASP or ABINIT gives the forces and stresses, and our own scripts fit the constants to them. Outside our DFT code they also relax the atoms, and they correct VASP's stress for its cutoff."}, "notes": ["Our DFT code strained the relaxed crystal, in r²SCAN+D4."], "caution": "Some of these results are doubtful; see the notes after them.", "structure": {"cell": {"a": 3.472}, "sites": [["Li", "2a", 0, 0, 0]], "relaxed_in": "r²SCAN+D4", "starting_structure": "a measured one from the Crystallography Open Database"}, "values": {"bulk_modulus_in_GPa": 13, "shear_modulus_in_GPa": 5, "Young's_modulus_in_GPa": 12}, "notes_on_the_results": {"notes": ["Elastic constants in GPa (atoms relaxed under strains of about 2%): C₁₁ = 14.3, C₁₂ = 12.5, C₄₄ = 11.1.", "A polycrystal, by Hill's mean: bulk modulus 13.1 GPa, shear modulus 4.5 GPa, Young's modulus 12.2 GPa, Poisson's ratio 0.34. The crystal is so anisotropic that the mean is only a rough guide, since Reuss's and Voigt's bounds put the shear modulus between 2.0 and 7.0 GPa.", "A scan of these strained cells with the program dftd4 found no sharp step in D4."]}, "run_times": {"this_calculation": ["Our DFT code, r²SCAN+D4 relaxation in a fixed cell for the elastic constants, 2 runs (1 atom, 27×27×27 k-mesh, 1 step): 3 to 7 s each on 16 vCPUs (AMD EPYC).", "Our DFT code, r²SCAN+D4 relaxation in a fixed cell for the elastic constants (1 atom, 27×27×27 k-mesh, 1 step): 4 s on 4 vCPUs (Intel Xeon).", "dftd4, D4 dispersion coefficients under strain (1 atom): 1 s on 4 vCPUs (AMD EPYC).", "Together these used 3.0 vCPU-minutes."]}}